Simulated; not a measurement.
{"formula": "LuCuAs2", "space_group": "P4/nmm", "property": "Seebeck coefficient against doping and temperature", "of": {"carriers": "holes"}, "method": {"name": "Boltzmann equation at a constant relaxation time, on r²SCAN's bands with spin–orbit coupling", "program": "The DFT code and BoltzTraP2 26.3.1", "known_error": "In our tests on six undoped semimetals at 300 K, it had the wrong sign in four, and missed the measured coefficients by 9 to 177 μV/K. In later tests with the DFT code on ScAs and WSi₂, whose bands overlap by over 1 eV, it had the right signs, and missed their small coefficients by up to 7 μV/K. Our only test on a doped crystal whose bands overlap by over 0.1 eV in r²SCAN was Cu₃SbSe₄, which is really a semiconductor, and there it missed measured coefficients by up to 340 μV/K."}, "notes": ["Each mass is that of one parabolic band with as many holes and the same conductivity or Seebeck coefficient. Those are of the holes alone, and count the undoped crystal's own among them.", "While one sign of carrier conducts, the coefficient depends on how the relaxation time changes with energy, and not on its length. The second set of values has scattering in proportion to the density of states, which in doped crystals missed measurements by more, nearly always falling short, and sometimes had the wrong sign. Among undoped semimetals it had the measured sign in CoSi, NbP, NbAs, TaAs and ScAs, but on r²SCAN's bands not in Fe₂VAl.", "Doping only moves the Fermi level in the static crystal's bands, which is crude at 10²¹ per cm³. Phonon drag and polarons are left out, and whether the crystal can be so doped or so heated isn't calculated."], "caution": "Some of these results are doubtful; see the notes after them.", "values": {"seebeck_coefficient_microvolt_per_K": null}, "structure": {"origin_choice": 2, "cell": {"a": 3.835, "c": 9.731}, "sites": [["Lu", "2c", 0.25, 0.25, 0.2667], ["Cu", "2a", 0.75, 0.25, 0], ["As", "2b", 0.75, 0.25, 0.5], ["As", "2c", 0.25, 0.25, 0.8367]], "relaxed_in": "r²SCAN", "starting_structure": "a calculated one from the Materials Project"}, "ground_state": {"method": "r²SCAN", "program": "dft", "energy_above_hull_meV_per_atom": 6, "magnetic_order": "none"}, "notes_on_the_results": {"notes": ["The interpolation misses further points by about 26 meV, which is more than our check allows. So the figures are only a guide, and aren't counted as this crystal's values.", "The undoped crystal's own electrons and holes change the coefficient by 10 μV/K or more up to 10²¹ per cm³ at 300 K, up to 10²¹ at 600 K and up to 10²¹ at 900 K, and the second set's often at heavier doping and lower temperature too. Those values, of which some even have their sign reversed, hang on the overlap, and on giving electrons and holes the same relaxation time. r²SCAN can close a real gap.", "The bands have an overlap of 1.19 eV, against an overlap of 0.88 eV without spin–orbit coupling. A narrow gap or an overlap can change much with the method, and these results with it.", "Within 0.3 eV of their top, the valence bands have maxima at Z (one valley), at a point near k = (0, 0, 0.25) (2 valleys, 0.02 eV lower), at a point near k = (0, 0, 0.17) (2 valleys, 0.18 eV lower) and at Z (one valley, 0.20 eV lower). Here k is in the reciprocal axes of the conventional cell. Valleys with a barrier of under 15 meV between them count as one.", "BoltzTraP2 interpolated the bands from 683 k-points that symmetry leaves distinct, and misses further points in and around the overlap by about 26 meV.", "If the real crystal has a gap, even HSE06 may leave it too narrow or closed, since the structure was relaxed without one, which can move the bonds that set it.", "The undoped values hang on the overlap, and the coefficient above all on the assumption that electrons and holes have the same relaxation time.", "The values without an axis are for grains of all orientations side by side. It can conduct under 5% as well along c as it does at best, so the coefficient there is of little use, and a few carriers of the other sign can set it.", "No doping that was calculated gives the coefficient the carriers' own sign, so they have no power factor."]}, "run_times": {"this_property": ["r²SCAN+SOC single point with band energies, 5 runs (8 atoms, 384 k-points): from 19 s (bands at 40 k-points) to 45 s (bands at 258 k-points) on 16 vCPUs (AMD EPYC), summing to 2.8 min.", "BoltzTraP2, band interpolation and Boltzmann transport (8 atoms, 10 bands, 683 irreducible k-points): 16 s on 4 vCPUs (Intel Xeon).", "BoltzTraP2, band interpolation and search for valleys (8 atoms, 10 bands, 683 irreducible k-points): 14 s on 4 vCPUs (Intel Xeon).", "Together these used 47 vCPU-minutes."]}}